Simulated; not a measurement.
{"material": "amorphous Zr₄₇Al₂₉Ta₂₄ oxide", "nominal_atomic_percent": {"Al": 9.75, "O": 66.39, "Ta": 8.07, "Zr": 15.8}, "how_its_cells_were_made": "The learned potential PET-MAD-S 1.6 cooled 6 melts of about 101 atoms (starting temperature 3500 to 4300 K) at 77 to 94 K/ps, with its pressure corrected to DFT's, to 45% of their starting temperature, and then to 300 K in a few ps. VASP, in r²SCAN+rVV10 without spin, then relaxed each glass's atoms and volume at 0 K. Springs kept the hot anions from pairing. So fast a quench leaves more disorder than a real glass has, and the composition may really crystallise or unmix.", "cells": 6, "density": {"method": "The volume that VASP's r²SCAN+rVV10 gave after the learned potential's quench.", "known_error": "It was 4% from the measured density (root mean square) in 45 oxide glasses and dense films.", "g_per_cm3": 5.75}, "thermal_conductivity": {"method": "Calculated by the harmonic theory of Allen and Feldman, in r²SCAN+rVV10 without spin, by our plane-wave PAW DFT code. That relaxed each cell's atoms again at its volume, to 0.003 eV/Å, and found its force constants by perturbation theory, at 500 eV and Γ. They were interpolated to 4×4×4 wavevectors, with the long-ranged forces of the Born charges. A mode's diffusivity sums its couplings to the others by the heat flux, and we gave that sum's delta function a Gaussian's standard deviation of 1.2 meV, which is four spacings of the lower half of the modes. The modes have Bose–Einstein statistics, and the structure is frozen at every temperature. Anharmonicity, the long free paths of sound waves, any electrons' heat and a film's interfaces are left out.", "known_error": "It usually reads low, and it failed its check on films. For about 55 bulk oxide glasses at room temperature, it gave a median 0.8 of the measured value, and 0.65 to 1.1 for eight in ten. About a quarter of those were measured as diffusivities, which we multiplied by our own heat capacities. For 19 oxide and nitride films the median was 0.8 too, but that range was 0.5 to 1.6, and it predicted the changes between one laboratory's films no better than assuming none. In–Zn and In–Ga–Zn oxides read 0.45 to 0.75, and no oxide of Hf or Zr could be checked. Other temperatures are nearly unchecked, and the cold values can be much lower still, as Si₃N₄'s was at 100 K.", "numerical_tests": "In tests on three to fourteen oxide cells each, other k-points, a higher cutoff or HSE06 moved the value at 300 K by under 2%. Twice the atoms moved Al₂O₃'s by 2%, and SiO₂'s by −1 ± 8%. VASP's force constants, with our own sum, agreed within 3% in two cells.", "cautions": ["Some of these results are doubtful; see the notes after them."], "at_300_k_w_per_m_k": 0.924, "its_standard_error_over_the_cells": 0.03, "by_cell_at_300_k_w_per_m_k": {"1": 0.938, "2": 0.861, "3": 0.927, "4": 1.01, "5": 0.839, "6": 0.969}, "thermal_diffusivity_at_300_k_mm2_per_s": 0.378, "by_temperature_w_per_m_k": {"100 K": 0.417, "150 K": 0.605, "200 K": 0.746, "250 K": 0.849, "300 K": 0.924, "400 K": 1.02, "500 K": 1.08, "600 K": 1.11}, "notes_on_the_results": {"cautions": ["In cell 5, some interpolated modes away from Γ are imaginary, and are left out."]}}, "minimum_thermal_conductivity": {"method": "Cahill and Pohl's formula, for comparison, with the speeds of sound from Voigt's averages of VASP's r²SCAN+rVV10 elastic constants. For those a learned potential proposed how the ions follow a strain.", "known_error": "For about 75 oxides and nitrides, the value at 300 K was a median 1.0 times the measured one, and 0.7 to 1.6 for eight in ten. Such cells' Young's moduli average about a fifth under the measured ones, so the speeds are probably a tenth low.", "longitudinal_and_transverse_speeds_km_per_s": [5.63, 3.02], "at_300_k_w_per_m_k": 1.1, "at_high_temperature_w_per_m_k": 1.2}, "thermodynamics": {"method": "Our harmonic sums over the same r²SCAN+rVV10 modes of our DFT code, at constant volume.", "known_error": "They weren't checked against measurements. They leave out anharmonicity, expansion, the glass transition and the configurational entropy.", "heat_capacity_j_per_g_k": {"100 K": 0.157, "150 K": 0.25, "200 K": 0.325, "250 K": 0.382, "300 K": 0.425, "400 K": 0.482, "500 K": 0.515, "600 K": 0.535}, "vibrational_entropy_at_300_k_j_per_k_and_mole_of_atoms": 17.5, "zero_point_energy_mev_per_atom": 75.3}, "vibrations": {"method": "Our sums over the same harmonic r²SCAN+rVV10 modes and Allen–Feldman diffusivities of our DFT code, with the cells pooled. A participation ratio is 1 where all atoms share a mode's energy equally.", "known_error": "They weren't checked against measurements. In four cells of various glasses, VASP's wavenumbers agreed within about 5 cm⁻¹ (root mean square). So small a cell describes the lowest band poorly, and overstates a localised mode's participation ratio.", "columns": ["per cent of the modes", "their mean diffusivity in mm²/s", "per cent of the conductivity at 300 K", "their mean participation ratio at Γ", "per cent of the infrared intensity at Γ, by the Born charges of every cell"], "by_wavenumber_per_cm": {"0 to 100": [6.3, 0.676, 15.4, 0.22, 0.7], "100 to 200": [15.6, 0.437, 24.0, 0.32, 4.0], "200 to 300": [16.9, 0.376, 20.7, 0.42, 14.4], "300 to 400": [14.9, 0.331, 14.4, 0.43, 19.6], "400 to 500": [13.7, 0.309, 10.7, 0.37, 18.8], "500 to 600": [11.0, 0.278, 6.5, 0.31, 16.3], "600 to 700": [8.4, 0.289, 4.2, 0.28, 12.7], "700 to 800": [6.4, 0.303, 2.7, 0.24, 6.9], "800 to 900": [5.0, 0.221, 1.2, 0.15, 4.5], "900 to 1000": [1.6, 0.097, 0.1, 0.05, 1.8], "1000 to 1100": [0.1, 0.062, 0.0, 0.03, 0.3]}}, "dielectric_response": {"method": "Perturbation theory in r²SCAN+rVV10 by our DFT code, on a shifted 2×2×2 mesh, with the ions' part from the harmonic modes at Γ. One soft mode can dominate that part in a cell, so these are medians over every cell.", "known_error": "These weren't themselves checked against measurements. In 356 oxide cells both constants were a median 2% above those of a method in VASP, whose static constant erred by about 25% against measured oxides. That one was 1.6 to 1.8 times too high for five of nine films with much La or Zr, and only 0.4 to 0.6 of the four highest measured constants, those of Nb₂O₅, SrTa₂O₆, LaLuO₃ and a bismuth borate.", "electronic_dielectric_constant": 4.2, "static_dielectric_constant": 18.2, "mean_born_charges_e": {"Al": 3.07, "O": -2.38, "Ta": 5.84, "Zr": 5.09}}, "run_times": ["r²SCAN+rVV10 relaxation, perturbation theory with a field and Allen–Feldman sums in our DFT code, 6 runs (101 to 102 atoms): 407 to 547 s each on 16 vCPUs (AMD EPYC)."]}